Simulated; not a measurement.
{"formula": "KNa2O(OH)", "space_group": "I4mm", "property": "point defect", "of": {"defect": "interstitial Na"}, "method": {"name": "r²SCAN supercell at one k-point, searched from several starting structures in PBEsol, corrected for its size, and set against HSE06's band edges", "program": "VASP 6.6.1, with our DFT code for the band edges and the permittivity, and pydefect 0.10.1 for the correction"}, "notes": ["Charges from +1 to −1 were calculated, in a supercell of 54 atoms whose images lie 9.8 Å apart. There, at one mean-value k-point, away from Γ, VASP relaxed seven defect structures with PBEsol, and then, with r²SCAN, the best at each charge that the defect held. A relaxation stops, often at its first step in the second functional, once it is predicted to gain under 4 meV more in the first or 8 meV in the second, and that gain is counted. One that runs out of steps may have up to 50 meV left. The size correction (after Kumagai and Oba) uses a static permittivity of 8.2 to 14.2 by axis.", "Only its likeliest places were calculated, so a lower one may have been missed. Only the nearest neighbours are listed, so longer bonds may be left out. HSE06 often makes so wide a gap too narrow, by a few tenths of an eV or, in the widest, by over 2 eV, so levels may lie further from one edge or both than is given, and one just inside the true gap may be missed. The edges' error also passes into the formation energies of charged states, and of those with a shallow or localised carrier.", "The remaining notes are on the crystal's structure and ground state.", "The gap in r²SCAN is typically 20 to 30% too narrow, by our tests."], "caution": "Some of these results are doubtful; see the notes after them.", "values": {"host_band_gap_eV": 3.84, "stable_charges": [1, 0], "transition_levels": [{"charges": "+1/0", "above_valence_band_eV": 3.8, "below_conduction_band_eV": 0.04, "kind": "shallow donor"}], "formation_energy_with_fermi_level_at_valence_band_top_eV": {"+1": -1.42, "0": 2.38}, "formation_energy_with_fermi_level_in_mid_gap_eV": 0.5, "growth_for_these_energies": {"favours_the_defect": "most", "chemical_potentials_from_elements_at_0_K_eV": {"Na": -0.23}, "in_equilibrium_with": ["the phases into which the crystal would decompose, in its place", "H₂ gas at 1000 K and 1 bar", "elemental K", "solid Na₂O from the Materials Project", "solid KOH from the Materials Project"]}, "opposite_growth": {"chemical_potentials_from_elements_at_0_K_eV": {"Na": -1.48}, "in_equilibrium_with": ["the phases into which the crystal would decompose, in its place", "O₂ gas at 1000 K and 1 bar", "solid Na₂O from the Materials Project"], "adds_to_formation_energy_eV": 1.26}}, "structure": {"cell": {"a": 3.901, "c": 10.448}, "sites": [["K", "2a", 0, 0, 0], ["Na", "4b", 0, 0.5, 0.2416], ["O", "2a", 0, 0, 0.364], ["O", "2a", 0, 0, 0.6302], ["H", "2a", 0, 0, 0.4601]], "relaxed_in": "r²SCAN", "starting_structure": "a calculated one, made by putting other elements into a structure from the Materials Project or the Crystallography Open Database and relaxing it with the learned potential PET-OMat"}, "ground_state": {"method": "r²SCAN", "program": "our DFT code", "energy_above_hull_meV_per_atom": 41, "magnetic_order": "none"}, "notes_on_the_results": {"notes": ["Aligned by the mean electrostatic potential, HSE06's valence-band top lies 0.73 eV below r²SCAN's, and its conduction-band bottom 0.13 eV above r²SCAN's, whose gap is 2.98 eV with the supercell's settings. Unless it is said below, a deep level stays put while those edges move, so its depth changes by that edge's shift.", "The level (+1/0) is shallow: no deeper state of its electron was found by a search that began in PBEsol, and a hydrogen-like model with a calculated band mass of 0.41 free-electron masses binds it by roughly 0.04 eV.", "At a charge of +1, it has 2 H at 2.08 Å, 4 O at 2.27 to 2.38 Å, 2 K at 2.63 Å and 2 Na at 2.71 to 2.87 Å.", "These energies put the crystal 41 meV per atom above its competing phases of other formulas, so it is taken as level with them, which narrows the chemical potentials' range or fixes them. From its element at 0 K, whatever else that would form, it costs 0.23 eV less.", "These further numbers aren't settled. A state at a charge of 0 isn't counted, since some of the charge is in a band. If it is counted, then by r²SCAN's own states, at +1, 0 and −1, (+1/0) lies 0.36 eV inside the conduction band. A carrier in a wide orbital is counted from its band edge there, and moves with it from r²SCAN to HSE06. The energy of so spread an electron depends on the cell. At its one k-point, the perfect crystal's lowest empty level lies 0.80 eV above the conduction-band bottom.", "H₂ and O₂ are taken as no richer than at 1000 K and 1 bar, and all else is at 0 K. With the Fermi level less than 1.42 eV above the valence-band top its energy is below zero, so it would form until it had pushed the Fermi level back."], "on_the_method": {"known_error": "This sort of defect wasn't checked systematically, but donors' levels deeper than 0.1 eV were 0.4 eV from measured ones on average, and anion vacancies' 0.6 eV; formation energies were 0.5 eV off for Schottky and Frenkel pairs, nearly all in halides, and a like calculation of neutral oxygen vacancies was 0.8 eV off."}}, "run_times": {"this_property": ["Our DFT code, r²SCAN single point (6 atoms, 128 k-points): 5 s on 4 vCPUs (Intel Xeon).", "Our DFT code, HSE06 single point with band energies, 2 runs (6 atoms, 147 k-points): 2.6 min (bands at 2 k-points) and 2.7 min (bands at 1 k-point) on 16 vCPUs (Intel Xeon).", "Our DFT code, r²SCAN single point with band energies (6 atoms, 243 k-points, bands at 4 k-points): 5 s on 4 vCPUs (Intel Xeon).", "Our DFT code, r²SCAN DFPT Γ-point phonons, permittivity and Born charges with their ground state (6 atoms, 128 k-points, further k-points of its own for the field's response): 17 s on 4 vCPUs (Intel Xeon).", "pydefect, finite-size charge corrections, 7 runs: 2 to 4 s each on 4 vCPUs (AMD EPYC), summing to 20 s.", "Its runs, timed or not, include those on the perfect crystal, and any on an element, but not those behind its hull of competing phases."]}}